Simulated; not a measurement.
{"series": "Exchange of hydroxide, oxide or water for Cl⁻, and a proton, to give Ti(IV) with 3 × chloride, at a net charge of q", "what_changes": "the net charge q, by protons", "about": "These values are gathered from the members' own records, and the series may have further members that aren't given here. A pair of members is compared in the methods that have both. The methods disagree on it if two put it in opposite orders, each by more than any stated margin, and it's otherwise too close to tell if one is within that margin. Signs are counted likewise. A percentage is null where the mean size is within the margin. Agreement between methods doesn't show that they're right.", "quantities": [{"quantity": "log₁₀ K of exchange, with 12 outer waters", "methods_and_checks": ["Single points in def2-TZVPD and SMD water, with any CCSD(T) in a local approximation (DLPNO) and near its basis limit, on B3LYP-D4's structures and vibrations of the lowest forms that a learned potential proposed, at 25 °C. Any CCSD(T) has ωB97M-V's outer waters. All methods share their arrangements, which scatter by about 6 kJ/mol a solute, so small differences between members may be chance. We found too few measured constants of this sort to check it. As a rough guide, this is the check of our binding constants. Against 553 binding constants that were measured, or follow from measured constants, ωB97M-V's values with 12 outer waters were 2.5 powers of ten off on average (50% of their mean size), with a mean error of +1.8.", {"for": ["q = 0"], "about": "The local approximation can err more for a metal's oxo ions than for other species. On seven such reactions it was within 0.04 eV of canonical CCSD(T) for four, and off by 1.0, 2.2 and 2.3 powers of ten for the rest, the last being for HMnO₄'s pKa with no outer waters, which it puts at −2.0 against the canonical −4.3 (about 50% off)."}], "members": [{"member": "q = 0", "note": "[TiOCl₂(H₂O)₃] + Cl⁻ + H⁺ ⇌ [TiCl₃(OH)(H₂O)₂] + H₂O. Its record lists a doubt.", "ωB97M-V": -3.2, "PBE0-D3(BJ)": -3.4, "r²SCAN-D4": -3.3}, {"member": "q = −2", "note": "[TiOCl₂(OH)₂(H₂O)]²⁻ + Cl⁻ + H⁺ ⇌ [TiOCl₃(OH)]²⁻ + 2 H₂O. Its record lists a doubt.", "ωB97M-V": -0.3, "PBE0-D3(BJ)": 0.6, "r²SCAN-D4": -2.1}]}, {"quantity": "log₁₀ K of exchange, with no outer waters", "methods_and_checks": ["Single points in def2-TZVPD and SMD water, with any CCSD(T) in a local approximation (DLPNO) and near its basis limit, on B3LYP-D4's structures and vibrations of the lowest forms that a learned potential proposed, at 25 °C. Each species' form was chosen by ωB97M-V, allowing for outer waters, and so needn't be its lowest without them, or in another method. We found too few measured constants of this sort to check it. As a rough guide, this is the check of our binding constants. Against 553 binding constants that were measured, or follow from measured constants, ωB97M-V's values with no outer waters were 9.3 powers of ten off on average (185% of their mean size), with a mean error of +9.3.", "The local approximation can err more for a metal's oxo ions than for other species. On seven such reactions it was within 0.04 eV of canonical CCSD(T) for four, and off by 1.0, 2.2 and 2.3 powers of ten for the rest, the last being for HMnO₄'s pKa with no outer waters, which it puts at −2.0 against the canonical −4.3 (about 50% off)."], "members": [{"member": "q = 0", "note": "[TiOCl₂(H₂O)₃] + Cl⁻ + H⁺ ⇌ [TiCl₃(OH)(H₂O)₂] + H₂O. Its record lists a doubt.", "ωB97M-V": 1.4, "PBE0-D3(BJ)": 6.2, "r²SCAN-D4": 5.8, "LC-ωPBE-D3(BJ)": 3.6}, {"member": "q = −2", "note": "[TiOCl₂(OH)₂]²⁻ + Cl⁻ + H⁺ ⇌ [TiOCl₃(OH)]²⁻ + H₂O. Its record lists a doubt.", "ωB97M-V": 8.6, "PBE0-D3(BJ)": 11.9, "r²SCAN-D4": 10.6, "LC-ωPBE-D3(BJ)": 12.0, "CCSD(T)": 12.8}]}, {"quantity": "the product's shortest bond from the centre to that ligand, in Å", "methods_and_checks": ["B3LYP-D4 in C-PCM water, with no outer waters. Each species' form was chosen by ωB97M-V, allowing for outer waters, and so needn't be its lowest without them, or in another method."], "members": [{"member": "q = 0", "note": "In [TiCl₃(OH)(H₂O)₂].", "B3LYP-D4": 2.271}, {"member": "q = −2", "note": "In [TiOCl₃(OH)]²⁻.", "B3LYP-D4": 2.417}]}]}